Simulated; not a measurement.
{"step": "Al(CH3CH(CH2)CH3)2(Me-amd)* → Al(CH3CH(CH2)CH3)2* + Me-amd*", "abbreviations": {"CH3CH(CH2)CH3": "isobutyl, C4H9", "Me-amd": "N,N'-dimethylacetamidinate, C4H9N2"}, "face": "NiAl(100)", "about": "Part of a network of reactions for the thermal atomic layer deposition of NiAl on itself. The slab was cut from the crystal at rev-vdW-DF2's lattice (a = 2.881 Å), and is 8.6 Å thick, with its lowest 57% of atoms held and Al outermost. In rev-vdW-DF2 its surface energy is 26% above that of the lowest face that was tried, (110), at chemical potentials midway between those of the film's equilibria with its two neighbouring solids. In rev-vdW-DF2's tests of this slab with Cl, CO and an adatom, a finer k-mesh than the energies' moved an energy of adsorption by up to 0.02 eV (1.4%), a wider cell (where the site was the same) by 0.007 eV (0.4%), and more held layers by 0.03 eV (1.9%), where the percentages are of those energies' mean size.", "method": "Plane-wave PAW DFT in our DFT code. rev-vdW-DF2 made the structures and vibrations, from starts that learned potentials proposed, and r²SCAN+rVV10, optB88-vdW and RPBE are single points on those structures. optB88-vdW is close kin to rev-vdW-DF2, so their agreement shows little, and RPBE has no dispersion, so it binds large fragments too weakly. A star marks what is adsorbed. Each fragment is alone in its cell on a clean face, where a film that grows is crowded and rough. Energies are electronic, with no zero-point energy unless they say so. The slab is Al72Ni54, with its lowest 72 atoms held, in a cell of 1.49 nm² by 27.5 Å, with a dipole correction. Its k-mesh is 2×2 shifted for structures and 3×3 shifted for energies, which are extrapolated from a Gaussian smearing of 0.2 eV. Each energy had a search for lower electronic states. rev-vdW-DF2's also tested for a magnet, and the other methods have spin only where it found one. Wavenumbers are with the slab held still, so by the reduced mass the stretch of a bond to one of its atoms is too low, by up to about half where that atom is much the lighter. Reactants and products are each at their lowest found, and apart, from runs that aren't among those timed here. Free molecules and solids were relaxed in rev-vdW-DF2 too, in cells and meshes of their own, and each method has one cutoff for them and the slab. Atoms count as bonded within 1.22 times the sum of their covalent radii plus 0.1 Å, and hollows of different stacking aren't told apart.", "search": "The learned potential PET-MAD began 32 scans, and refined the lowest, which it also tried at 24 other places. Another learned potential climbed from 32 copies of the lowest tops. A second search began from a low pose of Al(CH3CH(CH2)CH3)2(Me-amd)* that DFT had relaxed. DFT tried 6 of the lowest paths, and a lower one may exist. Moves between sites and conformers are taken to be faster than the step. One calculator jumped between all these structures, which is the likely cause of any warning on its trajectory's energy.", "known_errors": ["Against 15 barriers of small molecules on Ru, Rh, Ir and NiAl, derived from measurements (three are those of functionals that match molecular beams, one of them RPBE), the mean absolute error was 0.41 eV (46% of the mean size) in rev-vdW-DF2, 0.50 (55%) in r²SCAN+rVV10, 0.35 (39%) in optB88-vdW and 0.16 (18%) in RPBE. On average rev-vdW-DF2 put the 7 from the gas 0.56 eV (77%) too low, the 5 splittings on the surface 0.29 eV (31%) too low and the 3 recombinations 0.28 eV (22%) too high. In rev-vdW-DF2, 29 differences between them of over 0.2 eV (0.87 on average) were 58% off, and 86% had the right sign. So rev-vdW-DF2 missed our pass mark (0.2 eV and 25%, with differences under 50% off and 85% right in sign). RPBE met it. Trends between faces are barely tested. No measured case had a halogen, a precursor or a large ligand, or was on Mo or a silicide.", "In all 26 whole reactions that were checked against tabulated enthalpies (of metal halides, carbonyls and RuO₄), all four methods put the way from the gaseous precursor to the film too far uphill, by a mean 1.6 to 1.9 eV a molecule (47% to 57% of the mean size). Their spread doesn't show this error, and how it's shared among the steps is unknown.", "A random 162 steps were searched again on PET-MAD alone, about three times as hard and from another seed. In rev-vdW-DF2 its top was over 0.1 eV lower (about 14% of a typical barrier) in 24, and that much higher in 11. Only 10 of the lower ones were converged saddles that lead to the products, and those were at most 0.5 eV lower.", "As a test of the program alone, VASP made r²SCAN+rVV10 single points on the same structures for 1099 steps of smaller fragments without spin. Its barriers differed from our DFT code's by a mean 0.004 eV (0.6% of their mean size), and by at most 0.03."], "outcome": "The top is a saddle that was converged on DFT's forces, with a negative curvature along its mode. DFT relaxations from its two sides gave the structures before and after it. Those could stop at 0.05 eV/Å, so either may be a shelf and no true minimum.", "top_above_the_reactants_eV": {"rev-vdW-DF2": 0.57, "r²SCAN+rVV10": 0.73, "optB88-vdW": 0.52, "RPBE": 0.24, "range": "0.49 eV, 95% of their mean size (0.21 eV without RPBE)"}, "top_above_the_free_molecule_eV": {"rev-vdW-DF2": -2.51, "r²SCAN+rVV10": -2.63, "optB88-vdW": -2.71, "RPBE": -0.45, "range": "2.26 eV, 109% of their mean size (0.20 eV without RPBE)", "signs": "agree"}, "reaction_energy_eV": {"rev-vdW-DF2": -0.22, "r²SCAN+rVV10": -0.09, "optB88-vdW": -0.2, "RPBE": -0.53, "range": "0.44 eV, 169% of their mean size (0.13 eV without RPBE)", "signs": "agree"}, "rates": {"about": "By transition-state theory, at kT/h over the highest in free energy of the top and the two sides, with no tunnelling, diffusion or count of equivalent paths. Where two fragments meet, a constant is per site, and is to be multiplied by both coverages. The adsorbate's atoms vibrate harmonically on a rigid slab, with imaginary modes and those under 50 cm⁻¹ raised to that, which understates the entropy of what is loosely bound.", "°C": [200, 300, 400], "forward": {"rev-vdW-DF2_zero_point_change_to_the_top_eV": -0.08, "rev-vdW-DF2_prefactor_over_the_top_at_300_°C_per_s": "5.2e+13", "log10_rate_constant_per_s": {"rev-vdW-DF2": [8.4, 9.4, 10.1], "r²SCAN+rVV10": [6.7, 8.0, 8.9], "optB88-vdW": [9.0, 9.9, 10.5], "RPBE": [11.9, 12.3, 12.6], "range": [5.2, 4.3, 3.7], "range_without_RPBE": [2.3, 1.9, 1.6]}}, "backward": {"rev-vdW-DF2_zero_point_change_to_the_top_eV": -0.01, "rev-vdW-DF2_prefactor_over_the_top_at_300_°C_per_s": "3.1e+12", "log10_rate_constant_per_s": {"rev-vdW-DF2": [4.3, 5.7, 6.7], "r²SCAN+rVV10": [3.9, 5.4, 6.5], "optB88-vdW": [5.0, 6.3, 7.2], "RPBE": [4.4, 5.8, 6.8], "range": [1.1, 0.9, 0.7], "range_without_RPBE": [1.1, 0.9, 0.7]}}, "from_the_gas": {"about": "Of an ideal gas that is trapped at every collision, and then either leaves or takes this step, on 15 sites a nm².", "collisions_per_site_and_s_at_10_Pa": [5400.0, 4900.0, 4500.0], "log10_chance_per_collision": {"rev-vdW-DF2": [0.0, 0.0, 0.0], "r²SCAN+rVV10": [0.0, 0.0, 0.0], "optB88-vdW": [0.0, 0.0, 0.0], "RPBE": [-3.2, -4.1, -4.6], "range": [3.2, 4.1, 4.6], "range_without_RPBE": [0.0, 0.0, 0.0]}}}, "in_rev-vdW-DF2": {"apart": {"Al(CH3CH(CH2)CH3)2(Me-amd)*": "Al to 2 Al; H to 1 Al; N to 1 Al; C to 1 Al; N to 2 Al", "Al(CH3CH(CH2)CH3)2*": "Al to 4 Al; C to 1 Al", "Me-amd*": "N to 2 Al (×2); C to 1 Al"}, "along_the_path": {"before": {"eV_against_the_top_on_the_structures_mesh": -0.55, "parting_Al1–N32_Å": 2.07, "bonded": "Al to 2 Al; H to 1 Al; N to 1 Al; C to 1 Al; N to 2 Al"}, "top": {"eV_against_the_top_on_the_structures_mesh": 0.0, "parting_Al1–N32_Å": 3.51, "bonded": "Al to 1 Al; N to 1 Al; C to 1 Al; N to 2 Al"}, "after": {"eV_against_the_top_on_the_structures_mesh": -0.51, "parting_Al1–N32_Å": 4.63, "bonded": "Al to 4 Al; C to 1 Al (×2); N to 1 Al; N to 2 Al"}}, "at_the_top": {"bonds_to_the_slab_Å": {"Al1–Al(s)": [2.58], "N32–Al(s)": [1.86], "C33–Al(s)": [2.12], "N38–Al(s)": [1.96, 2.05]}, "own_bonds_Å": {"Al1–C2": 2.01, "C2–C5": 1.53, "C5–C7": 1.53, "C5–C11": 1.53, "Al1–C15": 2.0, "C15–C18": 1.54, "C18–C20": 1.53, "C18–C24": 1.53, "C28–N32": 1.46, "N32–C33": 1.46, "C33–C34": 1.53, "C33–N38": 1.57, "N38–C39": 1.48}, "bader_charge_e": "not given, as its basins were doubtful", "work_function_eV": {"clean": 4.24, "with_it": 3.85}, "largest_move_of_a_slab_atom_Å": 0.23, "wavenumbers_cm-1": "32i 38 42 49 60 64 73 88 97 113 121 136 142 155 165 191 217 222 230 234 244 254 262 266 279 285 295 326 334 339 357 363 367 384 417 424 510 544 546 580 610 615 631 694 801 808 823 883 899 929 934 937 939 984 989 998 1008 1027 1031 1045 1055 1079 1096 1105 1125 1125 1142 1150 1151 1167 1172 1183 1247 1270 1297 1304 1339 1345 1346 1358 1362 1375 1382 1383 1393 1416 1422 1424 1427 1429 1433 1439 1439 1442 1444 1445 1451 1454 1458 2545 2823 2857 2879 2893 2902 2905 2908 2912 2917 2917 2918 2927 2938 2964 2965 2967 2968 2973 2979 2982 2990 2992 2995 2995 2999 3004", "structure_Å": "Al1 0.00 0.00 2.55; C2 0.93 -1.24 3.82; H3 1.14 -0.70 4.76; H4 0.16 -2.00 4.09; C5 2.20 -1.95 3.34; H6 2.08 -2.18 2.24; C7 2.44 -3.30 4.02; H8 1.59 -3.98 3.87; H9 2.59 -3.16 5.10; H10 3.34 -3.80 3.61; C11 3.42 -1.04 3.47; H12 4.32 -1.50 3.03; H13 3.25 -0.07 2.97; H14 3.63 -0.83 4.53; C15 -1.02 1.53 3.35; H16 -2.07 1.53 3.00; H17 -0.58 2.44 2.89; C18 -0.99 1.67 4.88; H19 0.06 1.57 5.23; C20 -1.81 0.56 5.55; H21 -2.87 0.65 5.27; H22 -1.75 0.63 6.65; H23 -1.47 -0.44 5.26; C24 -1.50 3.05 5.32; H25 -1.47 3.16 6.42; H26 -0.89 3.85 4.88; H27 -2.54 3.19 4.99; C28 -2.03 -3.32 2.84; H29 -0.95 -3.50 2.78; H30 -2.52 -4.32 2.77; H31 -2.25 -2.91 3.84; N32 -2.43 -2.41 1.77; C33 -3.81 -1.95 1.73; C34 -4.24 -1.19 2.98; H35 -3.59 -0.30 3.10; H36 -5.28 -0.83 2.90; H37 -4.16 -1.77 3.92; N38 -4.77 -3.16 1.46; C39 -5.38 -3.77 2.67; H40 -6.06 -3.07 3.18; H41 -4.62 -4.11 3.38; H42 -5.98 -4.64 2.36; Al(s) 0.18 -0.51 0.03; Al(s) -1.82 -2.56 0.02; Al(s) -3.89 -0.67 0.04; Al(s) -5.93 -2.61 -0.03; Al(s) -3.98 -4.43 0.05"}}, "notes": ["Whatever has over nine atoms other than H is in a wider cell than the rest. Each energy is taken against its own cell's clean slab.", "No barrier was sought between the gas and its adsorbed state."], "run_times": ["a search for a fragment's poses with the learned potential PET-MAD (168 atoms): 2,061 s on 16 vCPUs (AMD EPYC).", "a search for a step's saddles with the learned potential PET-MAD, 2 runs (168 atoms): 2,042 to 2,566 s each on 16 vCPUs (Intel Xeon).", "rev-vdW-DF2 search for a saddle and its ends in our DFT code, with the learned potential PET-MAD choosing the steps, 3 runs (168 atoms): 289 to 7,296 s each on 16 vCPUs (Intel Xeon).", "rev-vdW-DF2 relaxation of a slab in our DFT code (126 atoms): 69 s on 16 vCPUs (Intel Xeon).", "rev-vdW-DF2 single point on a slab in our DFT code, with a search for lower electronic states, 3 runs (126 to 168 atoms): 41 to 935 s each on 16 vCPUs (AMD EPYC, Intel Xeon).", "r²SCAN+rVV10 single point on a slab in our DFT code, with a search for lower electronic states, 2 runs (126 to 168 atoms): 311 to 702 s each on 16 vCPUs (Intel Xeon).", "optB88-vdW single point on a slab in our DFT code, with a search for lower electronic states, 2 runs (126 to 168 atoms): 217 to 259 s each on 16 vCPUs (Intel Xeon).", "RPBE single point on a slab in our DFT code, with a search for lower electronic states, 2 runs (126 to 168 atoms): 141 to 196 s each on 16 vCPUs (AMD EPYC, Intel Xeon).", "searches for saddles and their ends with a learned potential, and not DFT (168 atoms): 39 s on one shared H100.", "rev-vdW-DF2 force constants of an adsorbate by finite differences in our DFT code, 7 runs (168 atoms): 908 to 4,386 s each on 16 vCPUs (AMD EPYC, Intel Xeon)."]}